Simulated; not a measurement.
{"formula": "Zr2Ni2Bi", "space_group": "P4/mbm", "property": "plasma frequency and Fermi velocity", "method": {"name": "r²SCAN", "program": "The DFT code and BoltzTraP2 26.3.1", "known_error": "In our tests on 28 metals, its plasma frequencies missed the measured ones by 13% in the median and were mostly too high, most of all in the magnets Fe and FeSn, at 1.7 and 2.6 times the measured."}, "notes": ["BoltzTraP2 interpolated the bands from 1890 irreducible k-points. The sums over the Fermi surface are at 300 K, without spin–orbit coupling. The plasma frequency is Drude's, unscreened. All electrons are taken to have one mean free path λ, which isn't calculated. Correlations that make electrons heavier are left out."], "values": {"plasma_frequency_eV": 3.15, "rms_fermi_velocity_1e5_m_per_s": 4.17, "resistivity_times_mean_free_path_1e-16_ohm_m2": 22.5, "lowest_plasma_frequency_eV": 2.41, "highest_plasma_frequency_eV": 4.25, "resistivity_times_mean_free_path_along_best_axis_1e-16_ohm_m2": 13.0, "resistivity_times_mean_free_path_along_worst_axis_1e-16_ohm_m2": 35.7}, "structure": {"cell": {"a": 6.967, "c": 3.681}, "sites": [["Zr", "4g", 0.1642, 0.6642, 0], ["Ni", "4h", 0.3772, 0.8772, 0.5], ["Bi", "2b", 0, 0, 0.5]], "relaxed_in": "r²SCAN", "starting_structure": "a calculated one from the Alexandria database"}, "ground_state": {"method": "r²SCAN", "program": "dft", "energy_above_hull_meV_per_atom": 53, "magnetic_order": "none"}, "notes_on_the_results": {"notes": ["The plasma frequency is 2.41 eV in the ab plane and 4.25 along c, with a root mean square of 3.15. On their own k-mesh, these sums have 0.39 states per eV and atom at the Fermi level.", "The resistivity times λ is 35.7 × 10⁻¹⁶ Ω m² in the ab plane and 13.0 along c, with a harmonic mean of 22.5."]}, "run_times": {"this_property": ["r²SCAN single point with band energies (10 atoms, 252 k-points, bands at 54 k-points): 18 s on 4 vCPUs (AMD EPYC).", "r²SCAN single point with band energies, 9 runs (10 atoms, 252 k-points): from 14 s (bands at 125 k-points) to 33 s (bands at 945 k-points) on 16 vCPUs (AMD EPYC), summing to 3.0 min.", "BoltzTraP2, band interpolation and Boltzmann transport, 5 runs (10 atoms, 7 bands): from 4 s (54 irreducible k-points) to 23 s (1,890 irreducible k-points) on 4 vCPUs (Intel Xeon), summing to 44 s.", "Together these used 51 vCPU-minutes."]}}